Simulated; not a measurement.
{"formula": "HfZrCu", "space_group": "Cmcm", "property": "optical response and colour of a metal", "method": {"name": "r²SCAN", "program": "dft", "known_error": "In our tests on 21 metals, its reflectance near 633 nm missed the measured one by 4 percentage points in the median, but by 19 to 28 in copper, TiN and AuAl₂, and in an earlier test by 38 in VN."}, "notes": ["The spectrum is that of independent particles, without local fields or spin–orbit coupling. The free electrons' damping isn't calculated, but taken as 0.1 eV. The transitions between bands are smeared by 0.1 eV, and their lifetimes, which would smooth peaks and dips, are left out.", "A reflectance is a flat surface's at normal incidence, and the colour is that of its mirror reflection in daylight. They and ε are means over polarisations. The film is free-standing and has that mean ε, and the sunlight is AM1.5G. The sphere is far smaller than the wavelength, and a value for a range is a mean over photon energy. The dip is the lowest clear local minimum from 390 to 750 nm, and its place is only rough.", "r²SCAN puts the filled d bands of Cu too high, so any transitions from them begin too low, in a true metal by some tenths of an eV.", "The lowest plasmon is taken as the first energy at which ε₁ rises through zero with an ε₂ under 2, or under 5 if that zero is sharp. The strongest peak of energy loss can lie far higher. Over 8 eV ε₁ often grazes zero, so the plasmon can be many eV wide, and another zero could have counted. Its energy hasn't been tested against measurement."], "values": {"unscreened_plasma_energy_of_free_electrons_eV": 3.57, "least_unscreened_plasma_energy_over_polarisations_eV": 3.16, "polarisation_of_plasmon_and_onset": "along c", "lowest_plasmon_eV": 15.73, "interband_onset_eV": null, "reflectance_percent": {"450 nm": 62, "550 nm": 53, "633 nm": 54, "650 nm": 55}, "permittivity_at_633_nm": {"ε1": 0.19, "ε2": 21}, "dip_in_reflectance": {"wavelength_nm": 570, "reflectance_percent": 53}, "interband_ε2": {"0.5 eV": 64, "0.75 eV": 46, "1 eV": 39, "1.25 eV": 31, "1.5 eV": 30, "2 eV": 20, "3 eV": 15, "5 eV": 10}, "colour_CIELAB": {"L*": 78, "a*": 3, "b*": -7, "C*": 7}, "sunlight_absorbed_by_an_opaque_piece_percent": 41, "daylight_through_a_10_nm_film_percent": 21, "width_of_hyperbolic_range_eV": 0.0, "absorption_of_a_small_sphere_in_water_um2_per_um3": {"400 to 700 nm": 13, "700 to 1350 nm": 4.8}, "mean_interband_ε2_from_800_to_2500_nm": 41}, "structure": {"cell": {"a": 4.511, "b": 11.164, "c": 4.509}, "sites": [["Hf", "4c", 0, 0.0943, 0.25], ["Zr", "4c", 0, 0.4041, 0.25], ["Cu", "4c", 0, 0.7499, 0.25]], "relaxed_in": "r²SCAN", "starting_structure": "a calculated one from the Alexandria database"}, "ground_state": {"method": "r²SCAN", "program": "dft", "energy_above_hull_meV_per_atom": 6, "magnetic_order": "none"}, "notes_on_the_results": {"notes": ["The free electrons' plasma energy is 3.57 eV (3.7 along a, 3.2 along b and 3.8 along c). The plasmon is given for light polarised along c, where the crystal conducts best. That polarisation's ε₁ first rises through zero at 0.90 eV, but with an ε₂ of 38 that is too damped to count as a plasmon. The lowest zero that is sharp, or has little loss, is the plasmon at 15.73 eV.", "Up to 8 eV, the mean ε₂ of the transitions between bands has a local peak of 10 at 4.7 eV. For light polarised along c, the ε₂ of the transitions between bands is already over 1 at 0.3 eV, the lowest energy that is looked at, so no onset is given. A clear window, in which it stays under 1 just above the plasmon, is looked for only where the plasmon lies under 5 eV.", "At 633 nm, by axis, ε is 3.7 + 20i along a, −6.5 + 23i along b and 3.3 + 20i along c. Depending on the polarisation, it reflects 51% along a, 62% along b and 51% along c, a contrast of 11 points.", "The absorption of a small sphere of it in water has no strong, clear peak between 0.5 and 5 eV, but rises to 51 μm² per μm³ by 5 eV. The sphere's plasmon needs ε₁ near −3.5 and a small ε₂.", "From 4.08 eV to 5.26 eV, ε₁ is negative for one polarisation and positive for another, and that is the widest of several such stretches. But to count as hyperbolic it has to be larger in size than ε₂ in both, and no such range is 0.05 eV wide. Within that stretch it comes nearest at 4.67 eV, where ε is −1.6 + 11i along a, 1.4 + 10i along b and −1.2 + 10i along c.", "The remaining notes are on the crystal's structure and ground state.", "The crystal lies 6 meV per atom above another structure of this formula, one from OQMD in space group I4mm."]}, "run_times": {"this_property": ["r²SCAN single point with independent-particle optics (6 atoms, 512 k-points, 256-point k-mesh for the optics, 114 bands, k·p interpolation between the k-points): 2.6 min on 4 vCPUs (Intel Xeon)."]}}